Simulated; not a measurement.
{"formula": "KTl2LaBr6", "space_group": "P2_1/c", "property": "orbital make-up of the electronic states", "method": {"name": "r²SCAN+rVV10, with Löwdin's projections of the states", "program": "our DFT code", "known_error": "In our tests on 61 crystals, our DFT code and VASP agreed within 0.05 eV on a centre and 1 point on a share nine times in ten, but another choice of orbitals often changes a share by 10 to 60% of itself, and typically moves a centre by 0.1 eV, or by 0.3 for an early metal's d and 0.7 for a metal's p."}, "notes": ["Our DFT code projects the states on free atoms' orbitals, made orthogonal by Löwdin's method, and our own script averages over energy, so counts and shares are approximate.", "A shell's centre is the mean energy of the middle 80% of its filled states, over all its element's atoms, and its marks are the means around their 10% and 90% points. Its count includes its share of the bonds, so a formally empty shell has one too.", "Energies are from the valence-band top, and states are counted down to −12 eV, or −17 for K 3p, Tl 6s, Tl 6p, La 5d and Br 4p. A shell may have gaps between its marks, so its centre is a mean and needn't be a level. Weight in a distant band can pull a mark far out, and the centre too.", "The shares of the highest filled and the lowest empty state are means over any states that are degenerate with them. Those within 0.3 eV can differ, since a flatter band nearby can outweigh that state.", "The rest of the states lies in shells that aren't named, such as most elements' outer s, or in no orbital, as between the atoms. Most metals' empty p shells aren't projected on, so their neighbours' counts and shares take in part of that weight.", "The d shell of La is wide enough to take in part of the neighbours' states, so its weight in the filled states can be too high.", "The f shell of La is empty in the free atom, so its count is mixed in from other states, and its weight in the filled states depends much on the projection.", "r²SCAN puts the empty f levels of La too low, so their share of the lowest empty states can be too high.", "These states are calculated without spin–orbit coupling, which would split Br 4p and Tl 6p.", "The remaining notes are on the crystal's structure and ground state.", "Without spin–orbit coupling, the gap in r²SCAN+rVV10 of a halide of Tl or Pb is typically about 10% too narrow.", "With spin–orbit coupling a gap in r²SCAN+rVV10 is usually too narrow, so it needn't be nearer the real one than the gap without."], "structure": {"cell": {"a": 7.573, "b": 8.589, "c": 12.952, "beta": 121.29}, "sites": [["K", "2a", 0, 0, 0], ["Tl", "4e", 0.198, 0.0962, 0.74], ["La", "2d", 0.5, 0, 0.5], ["Br", "4e", 0.1229, 0.1667, 0.4465], ["Br", "4e", 0.2701, 0.7052, 0.4232], ["Br", "4e", 0.4122, 0.0614, 0.2548]], "relaxed_in": "r²SCAN+rVV10", "starting_structure": "a calculated one from the Alexandria database"}, "values": {"filled_shells": {"K 3p": {"electrons_per_atom": 6.0, "centre_eV": -12.13, "lower_mark_eV": -12.3, "upper_mark_eV": -12.1}, "Tl 6s": {"electrons_per_atom": 2.0, "centre_eV": -3.28, "lower_mark_eV": -4.4, "upper_mark_eV": -0.3}, "Tl 6p": {"electrons_per_atom": 0.8, "centre_eV": null, "lower_mark_eV": null, "upper_mark_eV": -1.2}, "La 5d": {"electrons_per_atom": 1.6, "centre_eV": null, "lower_mark_eV": null, "upper_mark_eV": -1.1}, "La 4f": {"electrons_per_atom": 0.2, "centre_eV": -1.11, "lower_mark_eV": -1.7, "upper_mark_eV": -0.5}, "Br 4p": {"electrons_per_atom": 5.4, "centre_eV": -1.44, "lower_mark_eV": -2.5, "upper_mark_eV": -0.7}}, "shares_within_0.3_eV_of_the_valence_band_top_percent": {"Br 4p": 68, "Tl 6s": 28, "La 5d": 2, "Tl 6p": 1, "La 4f": 1, "the rest": 1}, "shares_within_0.3_eV_of_the_conduction_band_bottom_percent": {"La 4f": 94, "Tl 6p": 3, "Br 4p": 2, "La 5d": 1, "the rest": 1}, "shares_of_the_highest_filled_state_percent": {"Br 4p": 70, "Tl 6s": 27, "Tl 6p": 1, "La 4f": 1, "the rest": 1}, "shares_of_the_lowest_empty_state_percent": {"La 4f": 74, "Tl 6p": 20, "Br 4p": 1, "La 5d": 1, "the rest": 3}}, "ground_state": {"method": "r²SCAN+rVV10", "program": "our DFT code", "energy_above_hull_meV_per_atom": 54, "magnetic_order": "none"}, "notes_on_the_results": {"notes": ["Part of Tl 6p lies far down, among the s bands, which pull its lower mark down to −13.7 eV, and can pull its centre too, which comes out at −3.66 eV, so neither is given as a value.", "Part of La 5d lies far down, among the s bands, which pull its lower mark down to −13.1 eV, and can pull its centre too, which comes out at −3.09 eV, so neither is given as a value.", "The highest energy at which K 3p holds most of the states is −12.09 eV, and the next band begins 2.30 eV above that."]}, "run_times": {"this_property": ["Our DFT code, r²SCAN+rVV10 single point with density of states (20 atoms, 36 k-points, 280-point k-mesh for the density of states): 2.4 min on 16 vCPUs (Intel Xeon)."]}}